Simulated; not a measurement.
{"formula": "Rb4TlLa3S8", "space_group": "R-3m", "property": "effective masses", "method": {"name": "r²SCAN+rVV10 without spin–orbit coupling or phonons, as the bare bands' conductivity masses, averaged over each edge's carriers at 300 K", "program": "The DFT code and BoltzTraP2 26.3.1", "known_error": "In our tests against HSE06 with spin–orbit coupling, r²SCAN's mean masses were 8% off for the electrons of 12 semiconductors and 13% off for the holes of nine, which were mostly too light."}, "notes": ["A carrier's mass is the harmonic mean over directions.", "The distance to the next band is the least at one k-point, among the states within 0.1 eV of the edge.", "Spin–orbit coupling splits a degenerate valence top, and can make the holes' density-of-states mass lighter.", "The calculated cell is nearly 4 copies of a smaller one. That folds the bands, so the next band can be the same one, brought from another wavevector.", "The remaining notes are on the crystal's structure and ground state.", "Without spin–orbit coupling, a narrow gap in r²SCAN+rVV10 of a compound of Sb, Te, Hg or Tl can be too wide as well as too narrow."], "values": {"electron_mass_mₑ": 0.29, "electron_masses_by_direction_mₑ": {"in the ab plane": 0.23, "along c": 0.62}, "electron_density_of_states_mass_mₑ": 0.3, "effective_density_of_conduction_states_at_300_K_per_cm3": 4.1e+18, "distance_to_the_next_conduction_band_eV": 2.26, "hole_mass_mₑ": 2.0, "hole_masses_by_direction_mₑ": {"in the ab plane": 1.6, "along c": 4.9}, "hole_density_of_states_mass_mₑ": 5.8, "effective_density_of_valence_states_at_300_K_per_cm3": 3.5e+20, "distance_to_the_next_valence_band_eV": 0.0}, "structure": {"cell": {"a": 8.45, "c": 22.925}, "sites": [["Rb", "3a", 0, 0, 0], ["Rb", "9e", 0.5, 0, 0], ["Tl", "3b", 0, 0, 0.5], ["La", "9d", 0.5, 0, 0.5], ["S", "6c", 0, 0, 0.2339], ["S", "18h", 0.1622, 0.8378, 0.5671]], "relaxed_in": "r²SCAN+rVV10", "starting_structure": "a calculated one from the Alexandria database"}, "ground_state": {"method": "r²SCAN+rVV10", "program": "dft", "energy_above_hull_meV_per_atom": 54, "magnetic_order": "none"}, "notes_on_the_results": {"notes": ["Two bands meet at the valence top, to within 5 meV."]}, "run_times": {"this_property": ["r²SCAN+rVV10 single point with band energies, 6 runs (16 atoms, 4×4×4 k-mesh): from 11 s (bands at 19 k-points) to 36 s (bands at 320 k-points) on 16 vCPUs (Intel Xeon), summing to 2.4 min.", "BoltzTraP2, band interpolation and Boltzmann transport (16 atoms, 12 bands, 434 irreducible k-points): 11 s on 4 vCPUs (Intel Xeon).", "Together these used 40 vCPU-minutes."]}}